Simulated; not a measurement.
{"formula": "La2Mg3", "space_group": "P4/mmm", "property": "relaxed structure and formation energy", "method": {"name": "r²SCAN", "program": "dft", "known_error": "On alloys and other crystals with few anions or none in our tests, it missed measured formation enthalpies by 0.05 eV per atom and volumes by 1.5% on average. Its competing phases and elements may have used any of our builds. Put on one zero, their energies agreed within 0.13 meV per atom in nine of ten, but about one magnetic run in fifty ended in another state."}, "notes": ["DFT took every step of the relaxation. No distortion of lower symmetry was looked for, except any that an order of spins or orbitals brings, so the crystal may be unstable against one.", "The hull is built from a list of measured and predicted phases of these elements, in the same method. Most of those were relaxed by a learned potential and then loosely by DFT, which in a few left the potential's cell as it was.", "The states at the Fermi level are averaged over about 0.1 eV.", "A label such as La1 counts that element's sites, in the structure's order.", "The formation energy is relative to double hcp La and hcp Mg.", "Our list of phases has no other structure of this formula, so none was compared."], "caution": "Some of these results are doubtful; see the notes after them.", "values": {"formation_energy_eV_per_atom": -0.087, "energy_above_hull_meV_per_atom": 53, "cohesive_energy_eV_per_atom": 2.69, "band_gap_eV": 0.0, "states_at_fermi_level_per_eV_per_atom": 0.71, "unenhanced_sommerfeld_coefficient_mJ_per_K2_per_mol_of_atoms": 1.67, "density_g_per_cm3": 3.89, "volume_Å3_per_atom": 29.96, "magnetic_order": "ferrimagnetic", "kind_of_order_is_decided_in_this_method": false, "net_moment_μB_per_formula_unit": 0.01, "dimensions_of_bonding": 3, "is_polar": false, "nearest_neighbours_Å": {"Mg–Mg": 3.21, "La–Mg": 3.41}, "neighbours": {"La1": "9 Mg (4 at 3.41, 4 at 3.49 and 1 at 3.76 Å) and 5 La (4 at 3.91 and 1 at 3.99 Å)", "La2": "8 Mg (4 at 3.41 and 4 at 3.44 Å) and 6 La (4 at 3.91, 1 at 3.99 and 1 at 4.09 Å)", "Mg1": "8 Mg at 3.21 Å and 2 La at 3.76 Å", "Mg2": "8 La at 3.44 Å", "Mg3": "5 Mg (4 at 3.21 and 1 at 3.26 Å) and 4 La at 3.49 Å", "Mg4": "8 La at 3.41 Å"}, "lowest_mixture_of_other_formulas": [{"formula": "LaMg2", "space_group": "Fd-3m", "share_of_atoms": 0.6, "formation_energy_eV_per_atom": -0.15, "structure_is_from": "the Materials Project"}, {"formula": "LaMg", "space_group": "Pm-3m", "share_of_atoms": 0.4, "formation_energy_eV_per_atom": -0.125, "structure_is_from": "the Materials Project"}], "energy_above_that_mixture_meV_per_atom": 53}, "structure": {"cell": {"a": 3.91, "c": 19.6}, "sites": [["La", "2g", 0, 0, 0.1917], ["La", "2g", 0, 0, 0.3955], ["Mg", "1a", 0, 0, 0], ["Mg", "1d", 0.5, 0.5, 0.5], ["Mg", "2h", 0.5, 0.5, 0.0831], ["Mg", "2h", 0.5, 0.5, 0.2934]], "relaxed_in": "r²SCAN", "before_relaxation": {"source": "a calculated one from the Alexandria database", "space_group": "P4/mmm", "cell": {"a": 3.92, "c": 19.322}, "sites": [["La", "2g", 0, 0, 0.1919], ["La", "2g", 0, 0, 0.396], ["Mg", "1a", 0, 0, 0], ["Mg", "1d", 0.5, 0.5, 0.5], ["Mg", "2h", 0.5, 0.5, 0.0839], ["Mg", "2h", 0.5, 0.5, 0.2934]]}}, "notes_on_the_results": {"notes": ["Started from a learned potential's guess instead, DFT relaxes the crystal into another form, which isn't clearly lower.", "The magnetic order is undecided, since the lowest states are too close to rank with confidence. DFT often gives a metal weak moments that the real one lacks, so this one's may not be real."]}, "run_times": {"relaxation_and_ground_state": ["The learned potential PET-MAD, first guess at the structure, which DFT may not use (10 atoms): 14 s on 4 vCPUs (AMD EPYC).", "r²SCAN single point, 25 runs: from 9 s (10 atoms, 100 k-points, light settings) to 39 s (10 atoms, 98 k-points, spin-polarised, light settings) on 4 vCPUs (AMD EPYC), summing to 9.4 min.", "r²SCAN single point, 8 runs (spin-polarised): from 9 s (20 atoms, 81 k-points, light settings) to 27 s (20 atoms, 98 k-points, light settings) on 16 vCPUs, summing to 2.0 min.", "r²SCAN relaxation, 4 runs (10 atoms, 128 k-points): from 7 s (2 steps) to 22 s (spin-polarised, 6 steps) on 16 vCPUs, summing to 68 s.", "r²SCAN relaxation (10 atoms, 50 k-points, spin-polarised, 3 steps): 28 s on 4 vCPUs (AMD EPYC).", "r²SCAN single point with band energies (10 atoms, 324 k-points, bands at 96 k-points, spin-polarised): 27 s on 16 vCPUs (AMD EPYC).", "Together these used 98 vCPU-minutes."]}}